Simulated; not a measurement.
{"formula": "CoNi2PtN", "space_group": "P4/mmm", "property": "magnetic ground state among collinear orders", "method": {"name": "r²SCAN", "program": "dft", "known_error": "On metals of V to Ni other than oxides and halides in our tests, it told rightly whether a magnet has a net moment or is an antiferromagnet in 82 of 96, made strong magnets' net moments 14% too large on average, and gave moments to 13 of 22 that have no magnetic order. Its competing phases and elements may have used any of our builds. Put on one zero, their energies agreed within 0.13 meV per atom in nine of ten, but about one magnetic run in fifty ended in another state."}, "notes": ["The moments are spins alone, and a site's is that within a sphere whose radius is about 0.4 of its atom's shortest bond.", "The values with spin–orbit coupling rest on a further run, with no atom moved and the spins started along c. All the others leave it out.", "Moments that are too large can reverse the polarisation's sign, as they do in iron.", "In our tests r²SCAN made most magnetic metals' net moments too large, a few by over half. A weak moment can be several times too large, and even a large one may not be real."], "caution": "Some of these results are doubtful; see the notes after them.", "values": {"magnetic_order": "ferromagnetic", "kind_of_order_is_decided_in_this_method": true, "net_moment_μB_per_formula_unit": 3.27, "magnetisation_T": 0.7, "site_moments_μB": {"Co": 1.81, "Ni": 0.52, "Pt": 0.31, "N": 0.09}, "spin_polarisation_at_fermi_level_percent": -71, "with_spin_orbit": {"sizes_of_spin_moments_μB": {"Co": 1.78, "Ni": 0.51, "Pt": 0.3}, "net_spin_moment_μB_per_formula_unit": 3.2}, "without_it_on_the_same_k_points": {"sizes_of_spin_moments_μB": {"Co": 1.81, "Ni": 0.53, "Pt": 0.31}, "net_spin_moment_μB_per_formula_unit": 3.28}, "list_of_orders": [{"order": "parallel spins", "energy_meV_per_magnetic_atom": 0}, {"order": "spins opposed in none of the Co–Co pairs at 3.73 Å and 1/4 at 3.81 Å", "energy_meV_per_magnetic_atom": 11.5}, {"order": "parallel spins with another filling of the orbitals", "energy_meV_per_magnetic_atom": 20}, {"order": "spins opposed in none of the Co–Co pairs at 3.73 Å and half at 3.81 Å", "energy_meV_per_magnetic_atom": 21}, {"order": "spins opposed in all of the Co–Co pairs at 3.73 Å and half at 3.81 Å", "energy_meV_per_magnetic_atom": 24}]}, "structure": {"cell": {"a": 3.81, "c": 3.73}, "sites": [["Co", "1a", 0, 0, 0], ["Ni", "2e", 0, 0.5, 0.5], ["Pt", "1c", 0.5, 0.5, 0], ["N", "1b", 0, 0, 0.5]], "relaxed_in": "r²SCAN", "starting_structure": "a calculated one from the Alexandria database"}, "ground_state": {"method": "r²SCAN", "program": "dft", "energy_above_hull_meV_per_atom": 53}, "notes_on_the_results": {"notes": ["By their coarse meshes of k-points, the list's energies can be several meV off.", "The polarisation is averaged over about 0.1 eV, and is negative since it favours the minority spin.", "The pairs that N bridges at over 140° are Co–N–Co at 3.73 Å (180°); and Ni–N–Ni at 3.81 Å (180°).", "This is the lowest state found from nine collinear starts. The list's distances and energies, per Co or Ni atom, are from rougher runs with fewer k-points, on the structure relaxed from parallel spins. With the two compared states relaxed and with the full k-points, the best other state of short period (spins opposed in none of the pairs at 3.73 Å and half at 3.81 Å) lies 21 meV per Co or Ni atom higher. An order that turns over less often, as with two layers up and two down, or unevenly, as with one spin in four, lies closer to parallel spins, at +10.4 meV per Co or Ni atom with the full k-points, but isn't counted as the best other state. The list leaves out further states, from +47 up."]}}